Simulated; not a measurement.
{"material": "amorphous SiO₂/largely crystalline HfO₂ with an oxide layer of 50% La and 50% Nb", "family": "dipole layers between amorphous silica and largely crystalline hafnia", "design": {"dopant": "La", "codopant": "Nb", "share": 50}, "added_cations_1e14_per_cm2": {"La": 3.63, "Nb": 3.63}, "method": "Learned potentials made this structure. NEP89 quenched the two films, and PET-MAD relaxed them, and then, with every mass set to 25 u, melted the middle of the stack at 5000 K, held it at 3200 K for 4.5 ps, cooled it to 1400 K in 9 ps and then to 100 K, and relaxed it. r²SCAN at 500 eV (PAW, Γ point, dipole correction) then relaxed it for up to 12 steps, towards 0.12 eV/Å. Atoms tagged 0 stayed where the potentials put them, and those tagged 2 moved as one body. The undoped stacks' and crystalline oxides' values were calculated beforehand in the DFT code, with the same PAW files. A threshold shift is the vacuum step of a blank, which is the same stack with a layer of HfO₂, less this stack's.", "check_against_measurements": "This method missed its check: for six elements, differences between mean shifts were 0.32 V off, where 0.25 was allowed and predicting no change gives 0.44. That supports a large change's direction, and not its size. The other quantities are unchecked. No measured shift was compared for Nb.", "limits": "There is no silicon channel, gate metal or fixed charge, and the layer was put at the interface by hand. The potentials have no explicit long-range electrostatics. PET-MAD's energies favour large dipoles more than r²SCAN's do, so it probably exaggerates differences between layers. The slab's free faces can set its gap. The melt's height is fixed by an assumed volume for each oxide, which the added thickness mostly repeats.", "note": "This is one small glass. Its step scatters from glass to glass by 0.6 to 1.2 V, depending on the layer, so only the mean of many is a prediction. A state's shares are as the DFT code divides it among the atoms, and another division would give other shares.", "zero_of_the_shifts": "The blank only adds HfO₂ to HfO₂, which should shift nothing, yet its vacuum step lies 0.26 ± 0.05 V from that of the stack with no layer, for an unknown cause. So the zero of these shifts is unsure by about that much, and those from the blank were mostly more negative than the measured ones.", "threshold_shift_of_all_cells_V": {"mean": -0.347, "standard_error": 0.067, "cells": 127, "mean_from_the_stack_with_no_layer": -0.077}, "r2SCAN": {"vacuum_step_hafnia_less_silica_eV": -0.221, "slab_gap_eV": 3.685, "highest_filled_state_shares": {"O": 0.95, "Si": 0.0, "Hf": 0.05, "La": 0.0, "Nb": 0.0}, "lowest_empty_state_shares": {"O": 0.34, "Si": 0.0, "Hf": 0.06, "La": 0.08, "Nb": 0.52}, "threshold_shift_V": -1.469, "largest_force_left_eV_per_angstrom": 0.105, "dopants": {"La": {"effective_coordination_number": 5.3, "oxygen_bond_angstrom": 2.42, "share_of_its_oxygens_on_Si": 0.19, "share_of_its_oxygens_on_Hf": 0.43}, "Nb": {"effective_coordination_number": 4.31, "oxygen_bond_angstrom": 1.898, "share_of_its_oxygens_on_Si": 0.16, "share_of_its_oxygens_on_Hf": 0.42}}, "Si_O_Si_bridges": 46, "oxygens_on_one_Si": 4, "O_O_bonds": 0}, "structure_from_the_learned_potentials": {"cell_angstrom": [10.5, 10.5, 30.0], "elements": "O O O O O O O O O Si O O Si Si O Si Si Si O O O O O O O Si O O O O O Si O O O O O O O O O O Si Si Si O Si O O O Si O O O Si Si O O Si Si Si O Si O Si Si O O Si O Si Si O Hf O O O O O O O Hf Hf O O O Hf Hf O Hf O O O Hf Hf O Hf O O O Hf O O O O O O Hf O O O O Hf O O Hf O Hf Hf O O O O Hf O Hf O O O O O Hf O Hf Hf O Hf Hf O Hf O Hf O O O La O O La Nb O O La O O O O La O O Nb O O O Nb Nb O O", "tags": "100100010010101110101101110110001101111000110010000000101110111110110000222121121221112121122211111112121211212221111122122112111222221221222122111111111111111111111111", "positions_angstrom": [[1.236, 1.865, 10.12], [7.977, 2.748, 7.074], [0.426, 9.484, 7.656], [3.471, 8.957, 13.408], [2.584, 2.646, 5.946], [4.185, 0.449, 6.407], [9.515, 9.741, 5.469], [0.87, 4.271, 12.078], [2.039, 4.202, 7.973], [7.746, 1.691, 8.269], [0.23, 1.46, 12.294], [6.371, 1.012, 7.812], [2.476, 0.844, 9.658], [0.568, 9.525, 6.03], [3.603, 0.633, 15.302], [5.276, 4.982, 9.845], [1.168, 5.857, 11.61], [9.56, 9.828, 8.444], [6.284, 9.738, 10.663], [1.297, 8.131, 5.532], [8.499, 6.264, 10.282], [4.056, 0.53, 9.903], [8.597, 4.931, 5.832], [8.272, 8.483, 11.863], [7.513, 2.166, 9.801], [10.292, 3.088, 12.49], [0.085, 3.268, 6.444], [7.647, 6.205, 12.779], [5.768, 6.089, 10.911], [8.351, 9.051, 7.688], [9.152, 0.88, 8.274], [5.559, 10.349, 7.065], [4.008, 2.492, 13.132], [10.295, 6.665, 12.037], [2.138, 6.81, 7.708], [1.832, 10.179, 10.694], [9.918, 10.034, 10.087], [6.398, 2.367, 12.245], [5.041, 2.48, 17.102], [9.245, 4.48, 8.416], [2.243, 1.184, 8.099], [7.773, 6.522, 7.783], [8.706, 6.93, 11.74], [3.639, 7.881, 12.25], [9.147, 3.828, 6.908], [1.614, 5.299, 5.65], [5.05, 3.293, 12.261], [8.038, 7.598, 5.447], [1.598, 0.23, 5.697], [6.657, 4.666, 9.043], [1.607, 3.85, 6.454], [4.051, 5.562, 8.966], [10.165, 6.702, 6.812], [6.602, 9.758, 5.926], [7.728, 2.052, 11.384], [1.216, 6.734, 6.373], [8.863, 3.176, 11.75], [6.303, 9.767, 13.361], [4.866, 9.582, 9.902], [2.69, 1.112, 6.529], [6.046, 6.03, 12.51], [1.523, 5.76, 10.036], [7.195, 9.716, 12.022], [4.017, 8.431, 10.731], [0.469, 0.583, 10.862], [8.066, 5.465, 8.964], [4.711, 3.713, 10.716], [8.122, 0.576, 11.91], [8.619, 6.443, 6.411], [5.19, 9.317, 8.297], [2.451, 5.576, 8.721], [8.099, 9.102, 6.076], [5.551, 3.904, 22.736], [4.081, 7.405, 24.123], [2.785, 2.158, 24.498], [4.412, 3.771, 19.213], [5.228, 9.154, 24.549], [4.141, 5.393, 17.405], [9.491, 2.3, 20.068], [8.08, 3.906, 22.546], [2.657, 4.054, 15.689], [6.667, 5.654, 23.027], [1.416, 2.158, 23.023], [1.739, 2.223, 20.768], [1.664, 7.316, 18.95], [10.075, 2.957, 17.312], [1.418, 9.156, 23.021], [0.69, 2.147, 18.85], [10.479, 2.154, 24.55], [3.045, 0.27, 20.438], [5.912, 9.921, 15.966], [2.786, 9.159, 24.496], [2.784, 5.66, 24.497], [4.081, 0.404, 24.126], [8.276, 4.012, 20.448], [4.241, 9.137, 20.783], [2.838, 4.067, 20.51], [9.401, 7.708, 18.518], [10.39, 5.647, 16.109], [9.348, 5.616, 20.276], [5.568, 9.077, 19.261], [2.831, 7.406, 22.539], [1.653, 9.065, 20.868], [5.226, 5.654, 24.549], [0.596, 0.652, 15.592], [8.035, 5.657, 24.502], [4.38, 7.45, 18.922], [5.802, 2.203, 19.136], [0.301, 3.907, 22.737], [6.933, 9.134, 20.812], [0.302, 7.407, 22.736], [10.479, 9.156, 24.549], [9.332, 7.406, 24.129], [6.808, 0.383, 18.898], [7.036, 2.142, 20.865], [5.456, 5.657, 19.17], [6.857, 5.706, 20.863], [0.422, 8.947, 19.057], [4.08, 3.904, 24.127], [8.081, 0.406, 22.544], [9.44, 9.242, 20.53], [8.037, 2.158, 24.504], [8.082, 7.405, 22.544], [2.705, 10.338, 16.95], [1.713, 5.644, 20.967], [6.668, 2.156, 23.029], [4.421, 1.655, 20.43], [4.19, 5.687, 20.709], [1.563, 0.29, 19.0], [2.83, 0.406, 22.54], [5.553, 0.406, 22.737], [9.333, 0.405, 24.127], [0.302, 0.406, 22.733], [1.416, 5.658, 23.023], [2.971, 7.368, 20.468], [5.227, 2.155, 24.553], [6.669, 9.156, 23.026], [8.318, 0.428, 20.299], [5.555, 7.405, 22.736], [9.331, 3.905, 24.13], [8.036, 9.158, 24.502], [8.334, 7.362, 20.285], [2.828, 3.906, 22.542], [10.478, 5.656, 24.551], [1.885, 3.904, 18.669], [5.918, 1.433, 15.018], [7.914, 4.65, 15.976], [8.225, 1.562, 15.7], [2.121, 2.05, 14.448], [9.448, 0.334, 16.372], [6.119, 7.303, 15.351], [8.862, 9.196, 15.864], [2.183, 6.768, 16.802], [2.283, 1.889, 17.256], [5.026, 7.208, 12.968], [3.593, 8.498, 16.1], [9.62, 0.315, 18.339], [8.194, 7.105, 16.58], [6.939, 3.975, 18.915], [2.458, 6.69, 12.221], [3.439, 3.566, 17.294], [6.853, 7.322, 18.752], [1.18, 9.009, 17.11], [5.535, 4.62, 13.092], [9.573, 4.012, 15.862], [5.072, 8.696, 14.86], [10.208, 3.265, 14.106], [4.061, 10.276, 18.465]]}, "structure_after_r2SCAN": {"cell_angstrom": [10.5, 10.5, 30.0], "elements": "O O O O O O O O O Si O O Si Si O Si Si Si O O O O O O O Si O O O O O Si O O O O O O O O O O Si Si Si O Si O O O Si O O O Si Si O O Si Si Si O Si O Si Si O O Si O Si Si O Hf O O O O O O O Hf Hf O O O Hf Hf O Hf O O O Hf Hf O Hf O O O Hf O O O O O O Hf O O O O Hf O O Hf O Hf Hf O O O O Hf O Hf O O O O O Hf O Hf Hf O Hf Hf O Hf O Hf O O O La O O La Nb O O La O O O O La O O Nb O O O Nb Nb O O", "tags": "100100010010101110101101110110001101111000110010000000101110111110110000222121121221112121122211111112121211212221111122122112111222221221222122111111111111111111111111", "positions_angstrom": [[1.269, 1.813, 10.129], [7.977, 2.748, 7.074], [0.426, 9.484, 7.656], [3.407, 8.962, 13.262], [2.584, 2.646, 5.946], [4.185, 0.449, 6.407], [9.515, 9.741, 5.469], [0.938, 4.201, 12.026], [2.039, 4.202, 7.973], [7.746, 1.691, 8.269], [0.276, 1.319, 12.254], [6.371, 1.012, 7.812], [2.504, 0.804, 9.64], [0.568, 9.525, 6.03], [3.719, 0.268, 15.154], [5.276, 4.966, 9.849], [1.167, 5.794, 11.582], [9.56, 9.828, 8.444], [6.308, 9.692, 10.618], [1.297, 8.131, 5.532], [8.52, 6.249, 10.273], [4.078, 0.523, 9.908], [8.597, 4.931, 5.832], [8.295, 8.438, 11.841], [7.496, 2.164, 9.79], [10.401, 2.98, 12.421], [0.085, 3.268, 6.444], [7.63, 6.15, 12.763], [5.782, 6.057, 10.915], [8.351, 9.051, 7.688], [9.152, 0.88, 8.274], [5.559, 10.349, 7.065], [4.111, 2.31, 13.037], [10.289, 6.574, 12.052], [2.138, 6.81, 7.708], [1.841, 10.085, 10.582], [9.905, 9.988, 10.073], [6.529, 2.472, 12.257], [5.036, 2.113, 16.895], [9.245, 4.48, 8.416], [2.243, 1.184, 8.099], [7.773, 6.522, 7.783], [8.706, 6.877, 11.748], [3.6, 7.861, 12.15], [9.147, 3.828, 6.908], [1.614, 5.299, 5.65], [5.09, 3.26, 12.249], [8.038, 7.598, 5.447], [1.598, 0.23, 5.697], [6.657, 4.666, 9.043], [1.607, 3.85, 6.454], [4.051, 5.562, 8.966], [10.165, 6.702, 6.812], [6.602, 9.758, 5.926], [7.788, 2.038, 11.36], [1.216, 6.734, 6.373], [8.998, 3.098, 11.646], [6.314, 9.71, 13.287], [4.876, 9.562, 9.891], [2.69, 1.112, 6.529], [6.013, 6.01, 12.526], [1.479, 5.75, 9.998], [7.223, 9.673, 11.972], [4.008, 8.384, 10.631], [0.498, 0.497, 10.818], [8.066, 5.465, 8.964], [4.733, 3.676, 10.701], [8.128, 0.546, 11.87], [8.619, 6.443, 6.411], [5.19, 9.317, 8.297], [2.451, 5.576, 8.721], [8.099, 9.102, 6.076], [5.531, 3.476, 22.483], [4.062, 6.977, 23.87], [2.766, 1.73, 24.246], [4.409, 3.375, 18.976], [5.208, 8.726, 24.296], [4.147, 4.998, 17.165], [9.463, 1.855, 19.849], [8.061, 3.478, 22.293], [2.659, 3.691, 15.473], [6.648, 5.226, 22.774], [1.397, 1.73, 22.771], [1.699, 1.806, 20.526], [1.62, 6.894, 18.713], [10.044, 2.643, 17.188], [1.398, 8.728, 22.768], [0.671, 1.743, 18.649], [10.459, 1.726, 24.297], [3.028, -0.141, 20.197], [5.996, 9.643, 15.897], [2.767, 8.731, 24.243], [2.765, 5.233, 24.244], [4.061, -0.024, 23.873], [8.256, 3.591, 20.194], [4.226, 8.732, 20.536], [2.844, 3.65, 20.278], [9.356, 7.34, 18.265], [10.396, 5.343, 15.969], [9.318, 5.196, 19.981], [5.543, 8.67, 19.015], [2.811, 6.978, 22.286], [1.635, 8.66, 20.608], [5.206, 5.226, 24.296], [0.655, 0.24, 15.351], [8.016, 5.229, 24.25], [4.343, 7.048, 18.67], [5.769, 1.785, 18.931], [0.281, 3.479, 22.484], [6.91, 8.694, 20.557], [0.282, 6.979, 22.483], [10.46, 8.728, 24.296], [9.312, 6.978, 23.876], [6.786, -0.028, 18.678], [7.003, 1.73, 20.626], [5.446, 5.253, 18.926], [6.842, 5.286, 20.61], [0.4, 8.538, 18.808], [4.06, 3.476, 23.874], [8.062, -0.022, 22.291], [9.426, 8.842, 20.285], [8.018, 1.73, 24.251], [8.063, 6.977, 22.292], [2.675, 9.966, 16.747], [1.704, 5.216, 20.715], [6.649, 1.728, 22.776], [4.363, 1.29, 20.224], [4.176, 5.284, 20.455], [1.557, -0.111, 18.731], [2.811, -0.021, 22.287], [5.533, -0.022, 22.484], [9.314, -0.023, 23.874], [0.283, -0.022, 22.48], [1.397, 5.23, 22.77], [2.945, 6.95, 20.22], [5.208, 1.727, 24.3], [6.649, 8.728, 22.773], [8.296, 0.009, 20.074], [5.535, 6.977, 22.483], [9.311, 3.478, 23.877], [8.017, 8.731, 24.249], [8.307, 6.944, 20.03], [2.809, 3.478, 22.289], [10.459, 5.228, 24.298], [1.89, 3.489, 18.447], [6.009, 1.204, 14.885], [7.911, 4.336, 15.76], [8.329, 1.252, 15.449], [2.198, 1.664, 14.274], [9.488, -0.059, 16.094], [6.098, 7.09, 15.115], [8.889, 8.839, 15.512], [2.202, 6.385, 16.588], [2.268, 1.519, 16.986], [4.989, 7.225, 12.872], [3.595, 8.178, 15.923], [9.616, -0.087, 18.047], [8.155, 6.785, 16.331], [6.921, 3.541, 18.67], [2.464, 6.631, 12.156], [3.421, 3.183, 17.093], [6.828, 6.904, 18.49], [1.164, 8.603, 16.868], [5.423, 4.625, 13.09], [9.586, 3.708, 15.745], [5.059, 8.55, 14.749], [10.319, 3.061, 14.026], [4.048, 9.916, 18.252]]}, "run_times": ["melt and quench of 2 cells with the learned potential PET-MAD, 64 runs (168 atoms): 2,417 to 5,120 s each on 4 vCPUs (AMD EPYC, Intel Xeon).", "r²SCAN relaxation, 127 runs (168 atoms): 125 to 1,059 s each on 16 vCPUs (AMD EPYC, Intel Xeon).", "HSE06 single point, 4 runs (168 atoms): 414 to 1,059 s each on 16 vCPUs (AMD EPYC, Intel Xeon)."]}